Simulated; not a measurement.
{"formula": "Cr5Ge3", "space_group": "I4/mcm", "property": "a calculation that gave no result", "of": "relaxed structure and ground state", "method": {"name": "OFR2", "program": "VASP 6.6.1", "in_general": "The crystal is relaxed with density functional theory in VASP, a plane-wave PAW code, using OFR2, a meta-GGA functional that takes the density's Laplacian in place of the orbitals' kinetic energy, with spin. DFT starts from a learned potential's guess (PET-MAD or PET-OMat) where that lies near the starting structure, and from the starting structure too where the guess goes far. A few collinear magnetic orders are tried wherever a moment survives, and the relaxation keeps the starting symmetry unless such an order lowers it. All this is at 0 K, for perfectly ordered crystals, without zero-point energy, spin–orbit coupling, a Hubbard U or long-range dispersion forces. VASP gives the energies, forces and stresses, and our own optimiser moves the atoms and the cell, with the stress corrected for the finite cutoff. In our tests 14 of 17 magnets with up to four atoms gave a result, for 4 to 38 core-hours each, and most larger ones hadn't after three hours on 16 CPUs. Its stress missed its energy's slope by enough to move the volumes of elemental H, Mn and Fe by 4 to 5%, and its forces on Zr were noisy by up to 0.08 eV/Å. Two elements that it doesn't take here converged in it to energies that seem too low by over 0.1 eV per atom, and a compound could do the same."}, "notes": ["Its times may leave out other runs that it had begun."], "structure": {"relaxed_in": null, "starting_structure": "a calculated one from the Materials Project", "before_relaxation": {"space_group": "I4/mcm", "cell": {"a": 9.321, "c": 4.717}, "sites": [["Cr", "4b", 0, 0.5, 0.25], ["Cr", "16k", 0.0782, 0.2351, 0], ["Ge", "4a", 0, 0, 0.25], ["Ge", "8h", 0.1666, 0.6666, 0]]}}, "notes_on_the_results": {"notes": ["It was stopped before it finished."]}, "run_times": {"this_calculation": ["VASP, OFR2 single point (16 atoms, 24 k-points, spin-polarised, light settings): 18 min on 4 vCPUs (AMD EPYC).", "The learned potential PET-OMat, finite-difference Hessian to precondition DFT's relaxation (16 atoms): 12 s on 4 vCPUs (AMD EPYC).", "VASP, OFR2 relaxation, with its SCF unconverged (16 atoms, 160 k-points, spin-polarised): 3.3 h on 16 vCPUs (AMD EPYC).", "VASP, check of an input that wasn't run, unfinished: 2 s on 16 vCPUs (AMD EPYC).", "VASP, OFR2 relaxation, unfinished (16 atoms, 160 k-points, spin-polarised): 6.0 h on 16 vCPUs (AMD EPYC).", "Together these used 150 vCPU-hours."]}}